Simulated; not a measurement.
{"formula": "LaPd2In", "space_group": "P6_3/mmc", "property": "Bader charges", "method": {"name": "r²SCAN, with Bader's analysis of the density", "program": "our DFT code", "known_error": "In our tests on over 100 crystals, our DFT code's and VASP's mean charges of an element differed by 0.01 e in the median, and by about 0.3 e at most, in perchlorates, where our DFT code's match a calculation with all the electrons."}, "notes": ["A Bader charge is not an oxidation state: in a salt it's usually smaller, and in an alloy it also counts how the atoms share the space.", "Our own script averages the atoms' charges, and gives any maximum of the density on a bond between two like atoms of a non-metal or metalloid to those atoms.", "Electrons between the atoms, as in an electride, count as an atom's unless the density has a maximum there."], "structure": {"cell": {"a": 4.661, "c": 9.4}, "sites": [["La", "2c", "1/3", "2/3", 0.25], ["Pd", "4f", "1/3", "2/3", 0.5761], ["In", "2a", 0, 0, 0]], "relaxed_in": "r²SCAN", "starting_structure": "a measured one from the Crystallography Open Database"}, "values": {"mean_charges_e": {"La": 1.55, "Pd": -0.89, "In": 0.24}, "mean_basin_volumes_Å3": {"La": 21.9, "Pd": 22.4, "In": 21.6}}, "ground_state": {"method": "r²SCAN", "program": "our DFT code", "energy_above_hull_meV_per_atom": 0, "magnetic_order": "none"}, "run_times": {"this_property": ["Our DFT code, r²SCAN single point with Bader charges (8 atoms, 726 k-points): 11 s on 4 vCPUs (AMD EPYC)."]}}